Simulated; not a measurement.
{"formula": "YbZnIn", "space_group": "P6_3/mmc", "property": "Bader charges", "method": {"name": "r²SCAN, with Bader's analysis of the density", "program": "our DFT code", "known_error": "In our tests on over 100 crystals, our DFT code's and VASP's mean charges of an element differed by 0.01 e in the median, and by about 0.3 e at most, in perchlorates, where our DFT code's match a calculation with all the electrons."}, "notes": ["A Bader charge is not an oxidation state: in a salt it's usually smaller, and in an alloy it also counts how the atoms share the space.", "Our own script averages the atoms' charges, and gives any maximum of the density on a bond between two like atoms of a non-metal or metalloid to those atoms.", "Electrons between the atoms, as in an electride, count as an atom's unless the density has a maximum there.", "The values leave out spin–orbit coupling.", "The remaining notes are on the crystal's structure and ground state.", "A real form can lie above another if it is made at high pressure or temperature. DFT can also misrank two forms, as r²SCAN puts rutile above anatase, and hcp Co above bcc.", "r²SCAN binds trivalent Yb too weakly, by about 0.6 eV for each Yb atom beyond its usual error, and divalent YbCl₂ by 0.4, in our tests against measurement. It also puts Yb's filled 4f levels too high, which narrows the gap of a compound of divalent Yb or closes it."], "caution": "The crystal's structure or ground state is in some doubt; see the notes after the results.", "structure": {"cell": {"a": 4.691, "c": 7.139}, "sites": [["Yb", "2a", 0, 0, 0], ["Zn", "2c", "1/3", "2/3", 0.25], ["In", "2d", "1/3", "2/3", 0.75]], "relaxed_in": "r²SCAN", "starting_structure": "a calculated one from the Materials Project"}, "values": {"mean_charges_e": {"Yb": 1.31, "Zn": -0.55, "In": -0.76}, "mean_basin_volumes_Å3": {"Yb": 17.7, "Zn": 21.6, "In": 28.7}}, "ground_state": {"method": "r²SCAN", "program": "our DFT code", "energy_above_hull_meV_per_atom": 13, "magnetic_order": "none"}, "notes_on_the_results": {"notes": ["The remaining notes are on the crystal's structure and ground state.", "The crystal lies 13 meV per atom above another structure of this formula, one from OQMD in space group Pnma.", "Spin–orbit coupling takes the ground state's density of states at the Fermi level from 0.68 to 1.12 per eV per atom. So large a change may come from a sharp peak, and is then unreliable."]}, "run_times": {"this_property": ["Our DFT code, r²SCAN single point with Bader charges (6 atoms, 847 k-points): 16 s on 4 vCPUs (AMD EPYC)."]}}